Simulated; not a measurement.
{"formula": "Mg2CoIn3", "space_group": "P6_3/mmc", "property": "Bader charges", "method": {"name": "r²SCAN, with Bader's analysis of the density", "program": "our DFT code", "known_error": "In our tests on over 100 crystals, our DFT code's and VASP's mean charges of an element differed by 0.01 e in the median, and by about 0.3 e at most, in perchlorates, where our DFT code's match a calculation with all the electrons."}, "notes": ["A Bader charge is not an oxidation state: in a salt it's usually smaller, and in an alloy it also counts how the atoms share the space.", "Our own script averages the atoms' charges, and gives any maximum of the density on a bond between two like atoms of a non-metal or metalloid to those atoms.", "Electrons between the atoms, as in an electride, count as an atom's unless the density has a maximum there.", "The remaining notes are on the crystal's structure and ground state.", "r²SCAN puts the magnetic metals Cr, Fe and Co too low in energy beside many of their compounds, so one that has been made can seem unstable, most of all where that element is among its competing phases.", "r²SCAN can give a metal moments that are too large, or that the real one lacks, and can choose the wrong order."], "caution": "The crystal's structure or ground state is in some doubt; see the notes after the results.", "structure": {"cell": {"a": 5.872, "c": 8.368}, "sites": [["Mg", "4f", "1/3", "2/3", 0.0576], ["Co", "2a", 0, 0, 0], ["In", "6h", 0.8344, 0.6688, 0.25]], "relaxed_in": "r²SCAN", "starting_structure": "a guess, made by putting other elements into a known structure and scaling its cell"}, "values": {"mean_charges_e": {"Mg": 1.43, "Co": -0.58, "In": -0.76}, "mean_basin_volumes_Å3": {"Mg": 8.8, "Co": 19.4, "In": 29.3}}, "ground_state": {"method": "r²SCAN", "program": "our DFT code", "energy_above_hull_meV_per_atom": 198, "magnetic_order": "antiferromagnetic"}, "notes_on_the_results": {"notes": ["The remaining notes are on the crystal's structure and ground state.", "In its magnetic order, a distortion strains the crystal by up to 0.6% and shifts atoms by up to 0.02 Å, which is averaged out in the structure that is given."]}, "run_times": {"this_property": ["Our DFT code, r²SCAN single point with Bader charges (24 atoms, 300 k-points, spin-polarised): 4.4 min on 16 vCPUs (AMD EPYC)."]}}